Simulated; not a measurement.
{"formula": "Y5Ir2Ga", "space_group": "I4/mcm", "property": "plasma frequency and Fermi velocity", "method": {"name": "r²SCAN", "program": "The DFT code and BoltzTraP2 26.3.1", "known_error": "In our tests on 28 metals, its plasma frequencies missed the measured ones by 13% in the median and were mostly too high, most of all in the magnets Fe and FeSn, at 1.7 and 2.6 times the measured."}, "notes": ["BoltzTraP2 interpolated the bands from 2555 irreducible k-points. The sums over the Fermi surface are at 300 K, without spin–orbit coupling. The plasma frequency is Drude's, unscreened. All electrons are taken to have one mean free path λ, which isn't calculated. Correlations that make electrons heavier are left out.", "These are the figures of the magnetic order that is given, and can change much with that order."], "caution": "The crystal's structure or ground state is in some doubt; see the notes after the results.", "values": {"plasma_frequency_eV": 2.33, "rms_fermi_velocity_1e5_m_per_s": 2.44, "resistivity_times_mean_free_path_1e-16_ohm_m2": 24.4, "lowest_plasma_frequency_eV": 2.2, "highest_plasma_frequency_eV": 2.56, "resistivity_times_mean_free_path_along_best_axis_1e-16_ohm_m2": 20.3, "resistivity_times_mean_free_path_along_worst_axis_1e-16_ohm_m2": 27.1, "spin_polarisation_of_current_percent": 6}, "structure": {"cell": {"a": 7.683, "c": 13.311}, "sites": [["Y", "4c", 0, 0, 0], ["Y", "16l", 0.1611, 0.6611, 0.1383], ["Ir", "8h", 0.3612, 0.8612, 0], ["Ga", "4a", 0, 0, 0.25]], "relaxed_in": "r²SCAN", "starting_structure": "a calculated one from the Alexandria database"}, "ground_state": {"method": "r²SCAN", "program": "dft", "energy_above_hull_meV_per_atom": 33, "magnetic_order": "ferromagnetic", "kind_of_order_is_decided_in_this_method": false}, "notes_on_the_results": {"notes": ["The plasma frequency is 2.20 eV in the ab plane and 2.56 along c, with a root mean square of 2.33.", "The resistivity times λ is 27.1 × 10⁻¹⁶ Ω m² in the ab plane and 20.3 along c, with a harmonic mean of 24.4.", "The mean plasma frequency is 1.70 eV for the majority spin and 1.59 eV for the minority spin, which add in squares. In these sums the two spins have 0.46 and 0.39 states per eV and atom, with root-mean-square velocities of 2.42 and 2.46 × 10⁵ m/s. With one relaxation time, the current's spin polarisation is 6%, in favour of the majority spin.", "The remaining notes are on the crystal's structure and ground state.", "The magnetic order is undecided, since the lowest states are too close to rank with confidence. DFT often gives a metal weak moments that the real one lacks, so this one's may not be real."]}, "run_times": {"this_property": ["r²SCAN single point with band energies, 16 runs (16 atoms, 245 k-points, spin-polarised): from 23 s (bands at 66 k-points) to 4.6 min (bands at 320 k-points) on 16 vCPUs, summing to 32 min.", "BoltzTraP2, band interpolation and Boltzmann transport, 6 runs (16 atoms): from 3 s (18 bands, 27 irreducible k-points) to 80 s (19 bands, 2,555 irreducible k-points) on 4 vCPUs (AMD EPYC), summing to 1.8 min.", "Together these used 8.6 vCPU-hours."]}}